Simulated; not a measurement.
{"material": "NiZn on BAs(001)", "family": "metallic compounds on III–V and II–VI semiconductors", "design": {"semiconductor": "BAs", "face": "(001)", "contact": "NiZn"}, "name": "NiZn on BAs(001)", "semiconductor": "BAs", "semiconductor_face": "(001)", "contact": "NiZn", "contact_structure": "relaxed from COD 1538139", "contact_space_group": "P4/mmm", "spin": "none, so any magnetic order is left out", "terminating_element": null, "segregated_element": null, "method": "Periodic cells of alternating semiconductor and contact, each with two interfaces and its own orientation of the contact, which takes the strain. The learned potential PET-MAD chose each cell's endings and arrangement. Our DFT code then relaxed all but the semiconductor's middle in r²SCAN (PAW, 480 eV). A barrier joins r²SCAN's Fermi level to the bulk's HSE06 band edges through the electrostatic potential in that middle, with spin–orbit coupling in the valence edge. It and the interface energy are means of the cell's two interfaces. The interface energy is against the bulk semiconductor and the strained contact, whose strain energy is the learned potential's, at the chemical potentials given, and against the pure element for any added atoms. A relaxation has settled once its forces are under 0.12 eV/Å and the next step promises under 0.03 eV, or once they are under 0.35 eV/Å and two steps have gained under 0.03 eV.", "check_against_measurements": {"summary": "This method failed its comparison with measurements on such contacts. Against 47 published barriers of cleanly laid contacts on III–V crystals, nearly all pure metals and two on an antimony-covered face, it was 0.30 eV off (root mean square), and 0.19 eV too low on average. The difference between two contacts on one crystal was 0.22 eV off, which is worse than the 0.17 eV of predicting none, though the difference between two semiconductors under one metal did beat that. These compounds, the ordered alloys and interface energies are unchecked. So these values are this method's, and aren't known to be a real contact's.", "properties": {}}, "notes": ["arsenic's chemical potential is against its layers as r²SCAN relaxed them, which lie much further apart than in grey arsenic", "every interface is clean and at 0 K; the search lets the outer 3 to 4 Å of each crystal mix, which for a reactive metal can take up most or all of the contact, as that may be only 11 Å thick", "the search is short and can miss the lowest arrangement, and the barriers have no image lowering or band bending", "the k-mesh is shifted to leave out the zone's centre, so states at a band's very edge aren't sampled; a negative barrier means that the Fermi level lies in the band, and its size is rough", "VASP supplied the band edges' small steps from the k-mesh to the true extrema, and the spin–orbit shift"], "caution": "Some of these results are doubtful; see the notes after them.", "electron_barrier_eV": 1.38, "hole_barrier_eV": 0.38, "hse06_band_gap_eV": 1.76, "interface_energy_J_per_m2": 1.0, "values_are": "means over the cells", "cells_without_a_result": 0, "barrier_standard_error_eV": 0.1, "barrier_standard_error_is": "from the 0.14 eV by which such a contact's cells usually scatter", "chemical_potentials_against_the_elements_eV": {"B": -0.1, "As": -0.1, "Ni": -0.25, "Zn": -0.25}, "cells": [{"contact_face": "(001)", "contact_strains_percent": [-0.5, -0.5], "area_angstrom2": 57.3, "formula": "As56B50Ni32Zn39", "electron_barrier_eV": 1.42, "hole_barrier_eV": 0.35, "interface_energy_J_per_m2": 0.88, "k_mesh": [4, 4, 1], "largest_force_eV_per_angstrom": 0.031, "relaxation_settled": true, "thickest_mixed_layer_angstrom": 0.4, "contact_atoms": 71, "contact_atoms_over_3.6_angstrom_from_the_semiconductors": 51, "structure_from_the_learned_potential": {"lattice_angstrom": [[3.384, 6.769, 0.0], [-6.769, 3.384, 0.0], [2.166, -1.526, 41.493]], "species": ["Zn", "Zn", "Zn", "Zn", "Zn", "Zn", "Zn", "Zn", "Ni", "Ni", "Ni", "Ni", "Ni", "Ni", "Ni", "Ni", "As", "Zn", "Zn", "Zn", "Zn", "Zn", "Zn", "Zn", "As", "As", "As", "As", "As", "B", "B", "B", "B", "B", "As", "As", "As", "As", "As", "B", "B", "B", "B", "B", "As", "As", "As", "As", "As", "B", "B", "B", "B", "B", "As", "As", "As", "As", "As", "B", "B", "B", "B", "B", "As", "As", "As", "As", "As", "B", "B", "B", "B", "B", "As", "As", "As", "As", "As", "B", "B", "B", "B", "B", "As", "As", "As", "As", "As", "B", "B", "B", "B", "B", "As", "As", "As", "As", "As", "B", "B", "B", "B", "B", "As", "As", "As", "As", "As", "B", "B", "B", "B", "B", "As", "As", "As", "As", "As", "B", "B", "B", "B", "B", "As", "As", "As", "As", "As", "Zn", "Zn", "Zn", "Zn", "Zn", "Zn", "Zn", "Zn", "Ni", "Ni", "Ni", "Ni", "Ni", "Ni", "Ni", "Ni", "Zn", "Zn", "Zn", "Zn", "Zn", "Zn", "Zn", "Zn", "Ni", "Ni", "Ni", "Ni", "Ni", "Ni", "Ni", "Ni", "Zn", "Zn", "Zn", "Zn", "Zn", "Zn", "Zn", "Zn", "Ni", "Ni", "Ni", "Ni", "Ni", "Ni", "Ni", "Ni"], "cartesian_positions_angstrom": [[-3.443, 6.247, -16.997], [-0.06, 4.538, -16.972], [0.789, 1.989, -16.96], [2.482, 5.412, -16.954], [-2.608, 3.673, -16.949], [-0.918, 7.108, -16.946], [-5.142, 2.841, -16.944], [-1.764, 1.15, -16.941], [-1.75, 5.393, -15.375], [1.653, 3.714, -15.364], [-0.9, 2.812, -15.348], [0.77, 6.247, -15.329], [-4.293, 4.519, -15.321], [-0.054, 0.309, -15.277], [-2.624, 7.979, -15.246], [-3.467, 1.986, -15.246], [-3.436, 6.203, -13.978], [-0.059, 4.539, -13.866], [0.752, 2.044, -13.736], [-2.529, 3.622, -13.728], [-0.906, 7.085, -13.648], [-1.757, 1.173, -13.631], [-5.127, 2.877, -13.636], [2.406, 5.436, -13.614], [1.742, 6.719, -11.462], [-5.143, 6.342, -11.362], [-1.71, 3.859, -11.343], [-1.627, 6.382, -11.326], [-5.089, 3.78, -11.297], [-3.383, 6.695, -10.207], [0.064, 6.701, -10.195], [-0.026, 0.053, -10.192], [-3.386, 3.492, -10.147], [-0.019, 3.377, -10.147], [-3.373, 8.455, -9.057], [-3.377, 1.698, -9.054], [-0.073, 1.698, -8.943], [0.065, 5.064, -8.942], [-3.387, 5.101, -8.883], [-1.687, 8.456, -7.837], [1.737, 5.067, -7.774], [-1.734, 1.696, -7.764], [-5.112, 5.093, -7.754], [-1.662, 5.081, -7.751], [-5.086, 3.375, -6.6], [-1.676, 6.785, -6.588], [1.693, 6.766, -6.581], [-1.698, 3.384, -6.568], [1.697, 3.392, -6.564], [0.004, 6.771, -5.382], [-3.395, 3.386, -5.386], [-3.375, 6.77, -5.383], [-6.768, 3.382, -5.387], [-0.002, 3.388, -5.375], [-3.383, 1.694, -4.188], [-3.384, 5.078, -4.189], [-3.384, 8.462, -4.187], [0.004, 1.691, -4.188], [-0.003, 5.081, -4.184], [1.692, 5.077, -2.992], [-1.692, 1.692, -2.992], [-1.692, 5.077, -2.992], [-1.692, 8.461, -2.992], [-5.077, 5.077, -2.992], [1.692, 6.769, -1.795], [-1.692, 3.384, -1.795], [-1.692, 6.769, -1.795], [-5.077, 3.384, -1.795], [1.692, 3.384, -1.795], [-3.384, 6.769, -0.598], [-6.769, 3.384, -0.598], [0.0, 3.384, -0.598], [0.0, 6.769, -0.598], [-3.384, 3.384, -0.598], [-3.384, 8.461, 0.598], [0.0, 1.692, 0.598], [0.0, 5.077, 0.598], [-3.384, 1.692, 0.598], [-3.384, 5.077, 0.598], [-1.692, 5.077, 1.795], [-1.692, 8.461, 1.795], [-5.077, 5.077, 1.795], [1.692, 5.077, 1.795], [-1.692, 1.692, 1.795], [-1.692, 6.769, 2.992], [-5.077, 3.384, 2.992], [-5.077, 6.769, 2.992], [1.692, 6.769, 2.992], [-1.692, 3.384, 2.992], [-0.001, 3.385, 4.187], [-0.0, 6.766, 4.187], [-3.385, 3.382, 4.188], [-3.385, 6.768, 4.188], [-3.386, 10.153, 4.188], [-0.0, 5.076, 5.386], [-3.388, 1.687, 5.382], [-3.384, 5.075, 5.384], [-3.387, 8.462, 5.385], [0.003, 1.696, 5.382], [-1.693, 1.69, 6.57], [-1.693, 5.085, 6.582], [-1.696, 8.463, 6.581], [1.69, 5.065, 6.584], [-5.074, 5.071, 6.582], [-1.7, 3.385, 7.761], [1.697, 6.765, 7.763], [-5.077, 3.383, 7.783], [-1.705, 6.783, 7.788], [-5.066, 6.752, 7.789], [-0.012, 3.343, 8.945], [0.007, 6.805, 8.947], [-3.394, 10.112, 8.972], [-3.377, 3.421, 8.973], [-3.385, 6.767, 9.029], [-0.004, 5.074, 10.058], [-0.016, 1.624, 10.154], [-3.373, 1.755, 10.156], [-3.384, 5.079, 10.247], [-3.39, 8.456, 10.248], [1.596, 5.068, 11.34], [-1.604, 5.08, 11.345], [-1.695, 1.685, 11.388], [-5.137, 5.032, 11.394], [-1.638, 8.504, 11.398], [1.298, 3.359, 12.495], [-1.303, 6.791, 12.502], [1.227, 6.742, 12.563], [-1.23, 3.396, 12.564], [-5.078, 3.39, 12.652], [-2.988, 9.814, 14.775], [-3.813, 3.837, 14.786], [-4.683, 6.443, 14.86], [-2.117, 7.207, 14.865], [1.27, 5.609, 14.931], [-1.302, 4.669, 14.935], [-0.46, 2.193, 15.03], [0.413, 8.086, 15.06], [-3.79, 8.125, 16.424], [-3.012, 5.526, 16.428], [-5.5, 4.702, 16.466], [-1.313, 8.953, 16.478], [0.42, 3.908, 16.508], [-0.452, 6.36, 16.518], [2.152, 7.234, 16.532], [-2.178, 3.041, 16.541], [-4.657, 6.413, 18.089], [-2.146, 7.239, 18.093], [-0.428, 2.188, 18.112], [0.399, 8.083, 18.112], [-3.844, 3.873, 18.13], [1.276, 5.557, 18.129], [-2.961, 9.784, 18.132], [-1.305, 4.713, 18.135], [2.105, 7.258, 19.714], [-3.816, 8.084, 19.723], [-1.281, 8.927, 19.72], [-0.443, 6.403, 19.714], [0.415, 3.863, 19.714], [-5.516, 4.725, 19.723], [-2.987, 5.563, 19.726], [-2.135, 3.009, 19.715], [-0.436, 2.176, 21.33], [-2.974, 9.788, 21.32], [-3.822, 3.864, 21.325], [0.411, 8.094, 21.325], [1.255, 5.557, 21.32], [-4.671, 6.404, 21.339], [-2.131, 7.248, 21.332], [-1.283, 4.707, 21.323], [2.103, 7.244, 22.928], [-3.825, 8.101, 22.936], [-1.282, 8.941, 22.93], [-0.434, 6.408, 22.925], [0.412, 3.864, 22.946], [-5.516, 4.698, 22.938], [-2.974, 5.557, 22.937], [-2.127, 3.008, 22.936]]}, "structure_relaxed_in_r2scan": {"lattice_angstrom": [[3.384, 6.769, 0.0], [-6.769, 3.384, 0.0], [2.163, -1.536, 41.503]], "species": ["Zn", "Zn", "Zn", "Zn", "Zn", "Zn", "Zn", "Zn", "Ni", "Ni", "Ni", "Ni", "Ni", "Ni", "Ni", "Ni", "As", "Zn", "Zn", "Zn", "Zn", "Zn", "Zn", "Zn", "As", "As", "As", "As", "As", "B", "B", "B", "B", "B", "As", "As", "As", "As", "As", "B", "B", "B", "B", "B", "As", "As", "As", "As", "As", "B", "B", "B", "B", "B", "As", "As", "As", "As", "As", "B", "B", "B", "B", "B", "As", "As", "As", "As", "As", "B", "B", "B", "B", "B", "As", "As", "As", "As", "As", "B", "B", "B", "B", "B", "As", "As", "As", "As", "As", "B", "B", "B", "B", "B", "As", "As", "As", "As", "As", "B", "B", "B", "B", "B", "As", "As", "As", "As", "As", "B", "B", "B", "B", "B", "As", "As", "As", "As", "As", "B", "B", "B", "B", "B", "As", "As", "As", "As", "As", "Zn", "Zn", "Zn", "Zn", "Zn", "Zn", "Zn", "Zn", "Ni", "Ni", "Ni", "Ni", "Ni", "Ni", "Ni", "Ni", "Zn", "Zn", "Zn", "Zn", "Zn", "Zn", "Zn", "Zn", "Ni", "Ni", "Ni", "Ni", "Ni", "Ni", "Ni", "Ni", "Zn", "Zn", "Zn", "Zn", "Zn", "Zn", "Zn", "Zn", "Ni", "Ni", "Ni", "Ni", "Ni", "Ni", "Ni", "Ni"], "cartesian_positions_angstrom": [[-3.439, 6.258, -17.005], [-0.061, 4.548, -16.992], [0.792, 1.994, -16.975], [2.492, 5.423, -16.968], [-2.614, 3.687, -16.96], [-0.921, 7.124, -16.957], [-5.144, 2.849, -16.95], [-1.764, 1.157, -16.955], [-1.742, 5.401, -15.401], [1.648, 3.729, -15.392], [-0.902, 2.816, -15.354], [0.773, 6.265, -15.333], [-4.291, 4.527, -15.33], [-0.06, 0.331, -15.275], [-2.628, 8.003, -15.244], [-3.465, 1.997, -15.244], [-3.429, 6.21, -13.985], [-0.059, 4.556, -13.877], [0.763, 2.072, -13.736], [-2.518, 3.657, -13.733], [-0.923, 7.091, -13.653], [-1.762, 1.178, -13.631], [-5.13, 2.896, -13.633], [2.401, 5.435, -13.619], [1.74, 6.715, -11.443], [-5.144, 6.359, -11.36], [-1.716, 3.825, -11.322], [-1.628, 6.392, -11.316], [-5.086, 3.739, -11.281], [-3.385, 6.692, -10.201], [0.06, 6.701, -10.183], [-0.02, 0.037, -10.177], [-3.388, 3.471, -10.133], [-0.019, 3.372, -10.154], [-3.375, 8.444, -9.037], [-3.379, 1.689, -9.031], [-0.07, 1.695, -8.938], [0.062, 5.054, -8.938], [-3.389, 5.094, -8.884], [-1.688, 8.449, -7.82], [1.734, 5.059, -7.766], [-1.731, 1.692, -7.758], [-5.112, 5.09, -7.75], [-1.662, 5.076, -7.75], [-5.088, 3.374, -6.594], [-1.678, 6.776, -6.582], [1.692, 6.762, -6.578], [-1.698, 3.382, -6.565], [1.698, 3.386, -6.558], [0.003, 6.766, -5.379], [-3.393, 3.385, -5.384], [-3.375, 6.766, -5.38], [-6.77, 3.381, -5.385], [-0.001, 3.385, -5.373], [-3.384, 1.692, -4.188], [-3.385, 5.076, -4.186], [-3.384, 8.46, -4.188], [0.003, 1.69, -4.187], [-0.003, 5.077, -4.183], [1.692, 5.077, -2.992], [-1.692, 1.692, -2.992], [-1.692, 5.077, -2.992], [-1.692, 8.461, -2.992], [-5.077, 5.077, -2.992], [1.692, 6.769, -1.795], [-1.692, 3.384, -1.795], [-1.692, 6.769, -1.795], [-5.077, 3.384, -1.795], [1.692, 3.384, -1.795], [-3.384, 6.769, -0.598], [-6.769, 3.384, -0.598], [0.0, 3.384, -0.598], [0.0, 6.769, -0.598], [-3.384, 3.384, -0.598], [-3.384, 8.461, 0.598], [0.0, 1.692, 0.598], [0.0, 5.077, 0.598], [-3.384, 1.692, 0.598], [-3.384, 5.077, 0.598], [-1.692, 5.077, 1.795], [-1.692, 8.461, 1.795], [-5.077, 5.077, 1.795], [1.692, 5.077, 1.795], [-1.692, 1.692, 1.795], [-1.692, 6.769, 2.992], [-5.077, 3.384, 2.992], [-5.077, 6.769, 2.992], [1.692, 6.769, 2.992], [-1.692, 3.384, 2.992], [-0.001, 3.386, 4.185], [0.0, 6.767, 4.185], [-3.384, 3.384, 4.187], [-3.385, 6.769, 4.188], [-3.386, 10.155, 4.187], [-0.0, 5.077, 5.382], [-3.387, 1.688, 5.379], [-3.383, 5.076, 5.383], [-3.387, 8.463, 5.383], [0.002, 1.696, 5.38], [-1.693, 1.692, 6.567], [-1.691, 5.087, 6.578], [-1.695, 8.465, 6.578], [1.689, 5.067, 6.579], [-5.075, 5.073, 6.578], [-1.696, 3.388, 7.756], [1.694, 6.766, 7.756], [-5.077, 3.384, 7.779], [-1.7, 6.785, 7.782], [-5.071, 6.754, 7.783], [-0.013, 3.349, 8.943], [0.009, 6.806, 8.943], [-3.397, 10.116, 8.964], [-3.374, 3.423, 8.964], [-3.385, 6.77, 9.01], [-0.004, 5.078, 10.061], [-0.02, 1.631, 10.148], [-3.368, 1.756, 10.151], [-3.38, 5.083, 10.224], [-3.39, 8.457, 10.224], [1.605, 5.069, 11.333], [-1.61, 5.088, 11.338], [-1.693, 1.692, 11.393], [-5.128, 5.038, 11.376], [-1.643, 8.506, 11.381], [1.327, 3.361, 12.48], [-1.332, 6.798, 12.488], [1.251, 6.744, 12.548], [-1.252, 3.408, 12.555], [-5.077, 3.393, 12.636], [-2.986, 9.807, 14.775], [-3.809, 3.831, 14.786], [-4.69, 6.454, 14.847], [-2.102, 7.181, 14.854], [1.264, 5.621, 14.945], [-1.292, 4.649, 14.964], [-0.456, 2.187, 15.041], [0.415, 8.081, 15.064], [-3.778, 8.118, 16.418], [-3.03, 5.524, 16.43], [-5.496, 4.702, 16.467], [-1.314, 8.945, 16.476], [0.435, 3.902, 16.525], [-0.45, 6.362, 16.537], [2.158, 7.242, 16.546], [-2.183, 3.024, 16.554], [-4.654, 6.411, 18.11], [-2.148, 7.235, 18.105], [-0.425, 2.191, 18.135], [0.396, 8.077, 18.138], [-3.85, 3.868, 18.142], [1.285, 5.555, 18.144], [-2.956, 9.777, 18.14], [-1.31, 4.709, 18.143], [2.112, 7.258, 19.71], [-3.811, 8.087, 19.718], [-1.284, 8.926, 19.719], [-0.444, 6.393, 19.706], [0.41, 3.869, 19.712], [-5.522, 4.721, 19.72], [-2.983, 5.559, 19.723], [-2.138, 3.011, 19.713], [-0.437, 2.179, 21.335], [-2.977, 9.783, 21.323], [-3.828, 3.863, 21.327], [0.41, 8.089, 21.328], [1.26, 5.556, 21.325], [-4.674, 6.402, 21.335], [-2.131, 7.247, 21.331], [-1.283, 4.706, 21.331], [2.104, 7.246, 22.944], [-3.827, 8.1, 22.953], [-1.287, 8.944, 22.941], [-0.434, 6.412, 22.931], [0.412, 3.863, 22.956], [-5.521, 4.692, 22.954], [-2.978, 5.558, 22.948], [-2.131, 3.008, 22.944]]}}, {"contact_face": "(111)", "contact_strains_percent": [1.7, -0.5], "area_angstrom2": 57.3, "formula": "As45B40Ni31Zn32", "electron_barrier_eV": 1.35, "hole_barrier_eV": 0.41, "interface_energy_J_per_m2": 1.13, "k_mesh": [4, 4, 1], "largest_force_eV_per_angstrom": 0.042, "relaxation_settled": true, "thickest_mixed_layer_angstrom": 0.0, "contact_atoms": 63, "contact_atoms_over_3.6_angstrom_from_the_semiconductors": 44, "structure_from_the_learned_potential": {"lattice_angstrom": [[3.384, 6.769, 0.0], [-6.769, 3.384, 0.0], [-3.797, -1.497, 34.25]], "species": ["Zn", "Zn", "Zn", "Zn", "Ni", "Ni", "Ni", "Ni", "Zn", "Zn", "Zn", "Zn", "Ni", "Ni", "Ni", "Ni", "Zn", "Zn", "Zn", "Zn", "As", "As", "As", "As", "As", "B", "B", "B", "B", "B", "As", "As", "As", "As", "As", "B", "B", "B", "B", "B", "As", "As", "As", "As", "As", "B", "B", "B", "B", "B", "As", "As", "As", "As", "As", "B", "B", "B", "B", "B", "As", "As", "As", "As", "As", "B", "B", "B", "B", "B", "As", "As", "As", "As", "As", "B", "B", "B", "B", "B", "As", "As", "As", "As", "As", "B", "B", "B", "B", "B", "As", "As", "As", "As", "As", "B", "B", "B", "B", "B", "As", "As", "As", "As", "As", "Ni", "Ni", "Ni", "Zn", "Zn", "Zn", "Zn", "Ni", "Ni", "Ni", "Ni", "Zn", "Zn", "Zn", "Zn", "Ni", "Ni", "Ni", "Ni", "Zn", "Zn", "Zn", "Zn", "Ni", "Ni", "Ni", "Ni", "Zn", "Zn", "Zn", "Zn", "Ni", "Ni", "Ni", "Ni", "Zn", "Zn", "Zn", "Zn", "Ni", "Ni", "Ni", "Ni"], "cartesian_positions_angstrom": [[-3.385, 2.011, -13.845], [-3.387, 6.236, -13.816], [-0.01, 4.558, -13.822], [-0.022, 0.313, -13.757], [1.06, 2.448, -13.062], [-2.345, 8.366, -13.033], [-2.333, 4.088, -12.988], [1.067, 6.658, -12.985], [-1.28, 6.262, -12.259], [-4.708, 3.716, -12.178], [-1.25, 2.016, -12.162], [2.091, 4.562, -12.151], [-0.248, 8.404, -11.444], [-3.546, 5.731, -11.366], [-0.277, 4.257, -11.351], [3.17, 6.672, -11.174], [-2.504, 7.814, -10.728], [0.931, 2.336, -10.724], [0.773, 6.459, -10.598], [-2.555, 3.627, -10.579], [-3.386, 1.731, -9.082], [-0.022, 4.809, -9.047], [-3.401, 5.325, -9.039], [-0.02, 1.225, -8.853], [-3.418, 8.892, -8.828], [-1.694, 5.113, -7.855], [-1.75, 1.646, -7.799], [1.623, 5.058, -7.781], [-1.642, 8.536, -7.773], [-5.036, 5.035, -7.769], [-1.7, 3.393, -6.627], [-1.68, 6.789, -6.62], [-5.078, 6.752, -6.598], [1.613, 6.752, -6.55], [-5.002, 3.395, -6.524], [-0.034, 6.777, -5.353], [-3.343, 3.383, -5.35], [-3.378, 6.764, -5.408], [-6.774, 3.383, -5.4], [-0.008, 3.39, -5.409], [-3.382, 1.695, -4.17], [-3.37, 5.084, -4.186], [-3.384, 8.458, -4.2], [-0.006, 1.696, -4.201], [-0.011, 5.074, -4.188], [1.692, 5.077, -2.992], [-1.692, 1.692, -2.992], [-1.692, 5.077, -2.992], [-1.692, 8.461, -2.992], [-5.077, 5.077, -2.992], [1.692, 6.769, -1.795], [-1.692, 3.384, -1.795], [-1.692, 6.769, -1.795], [-5.077, 3.384, -1.795], [1.692, 3.384, -1.795], [-3.384, 6.769, -0.598], [-6.769, 3.384, -0.598], [0.0, 3.384, -0.598], [0.0, 6.769, -0.598], [-3.384, 3.384, -0.598], [-3.384, 8.461, 0.598], [0.0, 1.692, 0.598], [0.0, 5.077, 0.598], [-3.384, 1.692, 0.598], [-3.384, 5.077, 0.598], [-1.692, 5.077, 1.795], [-1.692, 8.461, 1.795], [-5.077, 5.077, 1.795], [1.692, 5.077, 1.795], [-1.692, 1.692, 1.795], [-1.692, 6.769, 2.992], [-5.077, 3.384, 2.992], [-5.077, 6.769, 2.992], [1.692, 6.769, 2.992], [-1.692, 3.384, 2.992], [-0.0, 3.387, 4.186], [-0.0, 6.767, 4.191], [-3.387, 3.379, 4.189], [-3.386, 6.767, 4.184], [-3.383, 10.154, 4.186], [0.005, 5.075, 5.391], [-3.394, 1.687, 5.392], [-3.389, 5.074, 5.38], [-3.384, 8.46, 5.379], [0.006, 1.697, 5.38], [-1.687, 1.688, 6.564], [-1.7, 5.086, 6.571], [1.709, 5.058, 6.584], [-5.074, 5.073, 6.585], [-1.713, 8.464, 6.596], [-1.697, 3.389, 7.736], [1.708, 6.756, 7.758], [-1.722, 6.769, 7.793], [-5.101, 3.396, 7.795], [-5.036, 6.748, 7.811], [0.002, 6.775, 8.914], [-0.001, 3.398, 8.916], [-3.381, 3.372, 8.938], [3.356, 6.77, 9.023], [-3.356, 6.732, 9.103], [0.054, 5.096, 10.043], [-3.366, 1.684, 10.066], [-0.093, 1.756, 10.164], [-3.359, 4.95, 10.306], [-3.403, 8.468, 10.335], [-1.833, 2.443, 11.576], [-5.23, 4.521, 11.612], [1.534, 5.192, 11.692], [-0.896, 8.866, 12.29], [-0.866, 4.724, 12.284], [-0.838, 0.482, 12.408], [-4.266, 6.488, 12.399], [-3.15, 4.32, 12.948], [-3.161, 8.573, 13.013], [0.182, 2.635, 13.148], [0.258, 6.826, 13.24], [-2.102, 6.452, 13.85], [-5.47, 3.876, 13.946], [-2.139, 2.224, 13.959], [1.263, 4.722, 14.021], [-1.079, 4.356, 14.696], [-1.061, 8.528, 14.718], [-4.415, 6.0, 14.753], [2.338, 6.866, 14.791], [0.008, 2.225, 15.56], [-0.009, 6.429, 15.613], [-3.377, 3.902, 15.518], [-3.364, 8.137, 15.526], [-2.33, 6.022, 16.362], [-5.7, 3.481, 16.38], [1.073, 4.32, 16.401], [-2.324, 1.791, 16.369], [-1.266, 3.912, 17.158], [-1.266, 8.134, 17.174], [-4.642, 5.59, 17.169], [2.126, 6.44, 17.196], [-3.587, 7.705, 17.982], [-0.199, 1.791, 17.996], [-0.208, 6.013, 18.032], [-3.592, 3.48, 17.981], [-2.529, 5.587, 18.808], [-5.92, 3.043, 18.819], [0.848, 3.905, 18.808], [-2.53, 1.374, 18.786], [1.898, 6.015, 19.615], [-1.475, 3.474, 19.602], [-1.464, 7.692, 19.605], [-4.855, 5.169, 19.573]]}, "structure_relaxed_in_r2scan": {"lattice_angstrom": [[3.384, 6.769, 0.0], [-6.769, 3.384, 0.0], [-3.802, -1.493, 34.284]], "species": ["Zn", "Zn", "Zn", "Zn", "Ni", "Ni", "Ni", "Ni", "Zn", "Zn", "Zn", "Zn", "Ni", "Ni", "Ni", "Ni", "Zn", "Zn", "Zn", "Zn", "As", "As", "As", "As", "As", "B", "B", "B", "B", "B", "As", "As", "As", "As", "As", "B", "B", "B", "B", "B", "As", "As", "As", "As", "As", "B", "B", "B", "B", "B", "As", "As", "As", "As", "As", "B", "B", "B", "B", "B", "As", "As", "As", "As", "As", "B", "B", "B", "B", "B", "As", "As", "As", "As", "As", "B", "B", "B", "B", "B", "As", "As", "As", "As", "As", "B", "B", "B", "B", "B", "As", "As", "As", "As", "As", "B", "B", "B", "B", "B", "As", "As", "As", "As", "As", "Ni", "Ni", "Ni", "Zn", "Zn", "Zn", "Zn", "Ni", "Ni", "Ni", "Ni", "Zn", "Zn", "Zn", "Zn", "Ni", "Ni", "Ni", "Ni", "Zn", "Zn", "Zn", "Zn", "Ni", "Ni", "Ni", "Ni", "Zn", "Zn", "Zn", "Zn", "Ni", "Ni", "Ni", "Ni", "Zn", "Zn", "Zn", "Zn", "Ni", "Ni", "Ni", "Ni"], "cartesian_positions_angstrom": [[-3.38, 2.004, -13.864], [-3.384, 6.228, -13.82], [-0.008, 4.555, -13.84], [-0.019, 0.307, -13.766], [1.057, 2.454, -13.091], [-2.339, 8.368, -13.06], [-2.327, 4.082, -13.001], [1.068, 6.648, -13.011], [-1.28, 6.267, -12.27], [-4.712, 3.732, -12.188], [-1.254, 2.003, -12.174], [2.09, 4.559, -12.162], [-0.267, 8.428, -11.475], [-3.542, 5.736, -11.364], [-0.283, 4.276, -11.351], [3.176, 6.676, -11.177], [-2.505, 7.831, -10.746], [0.932, 2.354, -10.738], [0.8, 6.5, -10.618], [-2.532, 3.619, -10.591], [-3.386, 1.726, -9.071], [-0.03, 4.87, -9.045], [-3.408, 5.261, -9.027], [-0.012, 1.236, -8.855], [-3.414, 8.873, -8.826], [-1.699, 5.116, -7.839], [-1.74, 1.643, -7.799], [1.626, 5.059, -7.779], [-1.65, 8.528, -7.765], [-5.045, 5.03, -7.758], [-1.697, 3.386, -6.622], [-1.687, 6.79, -6.604], [-5.08, 6.752, -6.592], [1.616, 6.751, -6.546], [-5.006, 3.39, -6.516], [-0.033, 6.779, -5.351], [-3.343, 3.38, -5.348], [-3.381, 6.763, -5.401], [-6.775, 3.38, -5.395], [-0.008, 3.387, -5.405], [-3.381, 1.693, -4.165], [-3.371, 5.083, -4.182], [-3.386, 8.457, -4.195], [-0.007, 1.693, -4.198], [-0.011, 5.072, -4.187], [1.692, 5.077, -2.992], [-1.692, 1.692, -2.992], [-1.692, 5.077, -2.992], [-1.692, 8.461, -2.992], [-5.077, 5.077, -2.992], [1.692, 6.769, -1.795], [-1.692, 3.384, -1.795], [-1.692, 6.769, -1.795], [-5.077, 3.384, -1.795], [1.692, 3.384, -1.795], [-3.384, 6.769, -0.598], [-6.769, 3.384, -0.598], [0.0, 3.384, -0.598], [0.0, 6.769, -0.598], [-3.384, 3.384, -0.598], [-3.384, 8.461, 0.598], [0.0, 1.692, 0.598], [0.0, 5.077, 0.598], [-3.384, 1.692, 0.598], [-3.384, 5.077, 0.598], [-1.692, 5.077, 1.795], [-1.692, 8.461, 1.795], [-5.077, 5.077, 1.795], [1.692, 5.077, 1.795], [-1.692, 1.692, 1.795], [-1.692, 6.769, 2.992], [-5.077, 3.384, 2.992], [-5.077, 6.769, 2.992], [1.692, 6.769, 2.992], [-1.692, 3.384, 2.992], [-0.001, 3.388, 4.184], [0.0, 6.767, 4.189], [-3.386, 3.38, 4.186], [-3.385, 6.767, 4.183], [-3.382, 10.156, 4.184], [0.005, 5.075, 5.388], [-3.392, 1.688, 5.388], [-3.387, 5.074, 5.378], [-3.382, 8.461, 5.374], [0.005, 1.699, 5.376], [-1.686, 1.688, 6.559], [-1.698, 5.087, 6.569], [1.711, 5.061, 6.575], [-5.074, 5.078, 6.58], [-1.711, 8.468, 6.59], [-1.695, 3.387, 7.732], [1.708, 6.755, 7.75], [-1.717, 6.775, 7.79], [-5.103, 3.4, 7.788], [-5.035, 6.757, 7.802], [0.007, 6.779, 8.914], [0.002, 3.4, 8.912], [-3.382, 3.379, 8.939], [3.353, 6.773, 9.022], [-3.352, 6.744, 9.107], [0.013, 5.095, 10.032], [-3.36, 1.69, 10.066], [-0.088, 1.756, 10.143], [-3.33, 4.964, 10.299], [-3.402, 8.475, 10.324], [-1.81, 2.447, 11.564], [-5.242, 4.514, 11.604], [1.519, 5.203, 11.681], [-0.895, 8.853, 12.283], [-0.88, 4.73, 12.27], [-0.845, 0.486, 12.414], [-4.267, 6.478, 12.39], [-3.152, 4.313, 12.949], [-3.164, 8.572, 12.978], [0.185, 2.635, 13.156], [0.258, 6.813, 13.258], [-2.106, 6.455, 13.845], [-5.471, 3.865, 13.945], [-2.14, 2.22, 13.954], [1.274, 4.722, 14.014], [-1.074, 4.355, 14.694], [-1.055, 8.525, 14.724], [-4.418, 6.0, 14.765], [2.34, 6.868, 14.802], [0.008, 2.222, 15.565], [-0.01, 6.426, 15.619], [-3.377, 3.904, 15.509], [-3.359, 8.139, 15.515], [-2.333, 6.023, 16.374], [-5.7, 3.479, 16.391], [1.077, 4.324, 16.408], [-2.323, 1.797, 16.376], [-1.265, 3.917, 17.162], [-1.264, 8.137, 17.179], [-4.641, 5.588, 17.181], [2.126, 6.443, 17.208], [-3.586, 7.708, 17.985], [-0.2, 1.794, 18.01], [-0.212, 6.013, 18.044], [-3.587, 3.476, 17.989], [-2.529, 5.579, 18.823], [-5.92, 3.041, 18.833], [0.851, 3.91, 18.819], [-2.527, 1.371, 18.795], [1.9, 6.018, 19.634], [-1.468, 3.466, 19.616], [-1.469, 7.686, 19.616], [-4.86, 5.169, 19.591]]}}], "notes_on_the_results": {"notes": ["in cells 1 and 2 the two interfaces together are rich in the semiconductor's anions, as the search could choose among a face's endings and add atoms; a real contact with fewer to draw on could have another barrier", "the chemical potentials given are in the middle of the range that the two crystals allow; the search could add or remove atoms at those, as if from a reservoir, and the interface energy includes what that gained; had the two crystals been their only source, with pure elements left over, the same cells would give about 1.2 J/m², or less if those elements reacted in turn"]}, "run_times": ["structure search with the learned potential PET-MAD, 4 runs (148 to 183 atoms): 603 to 1,379 s each on 16 vCPUs (AMD EPYC, Intel Xeon).", "r²SCAN relaxation in our DFT code, 2 runs (148 to 177 atoms): 121 to 161 s each on 16 vCPUs (AMD EPYC).", "r²SCAN single point in our DFT code (177 atoms): 1,116 s on 16 vCPUs (AMD EPYC).", "r²SCAN single point in our DFT code (148 atoms): 178 s on 16 vCPUs (AMD EPYC)."]}